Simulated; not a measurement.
{"formula": "La5AsP4", "space_group": "Immm", "property": "relaxed structure and formation energy", "method": {"name": "r²SCAN+rVV10", "program": "dft"}, "notes": ["A learned potential took the relaxation's first steps, and DFT finished it. No distortion of lower symmetry was looked for, except any that an order of spins or orbitals brings, so the crystal may be unstable against one.", "The hull is built from a list of measured and predicted phases of these elements, in the same method. Most of those were relaxed by a learned potential and then loosely by DFT, which in a few left the potential's cell as it was.", "A label such as La1 counts that element's sites, in the structure's order.", "The formation energy is relative to double hcp La, grey As and black P (measured enthalpies usually start from red P or else from white P, which lies higher).", "Our list of phases has no other structure of this formula, so none was compared."], "caution": "Some of these results are doubtful; see the notes after them.", "structure": {"cell": {"a": 4.295, "b": 6.077, "c": 21.481}, "sites": [["La", "2a", 0, 0, 0], ["La", "4i", 0, 0, 0.1997], ["La", "4i", 0, 0, 0.3977], ["As", "2d", 0.5, 0, 0.5], ["P", "4j", 0.5, 0, 0.1003], ["P", "4j", 0.5, 0, 0.2992]], "relaxed_in": "r²SCAN+rVV10", "before_relaxation": {"source": "a calculated one from the Alexandria database", "space_group": "Immm", "cell": {"a": 4.299, "b": 6.077, "c": 21.488}, "sites": [["La", "2a", 0, 0, 0], ["La", "4i", 0, 0, 0.1996], ["La", "4i", 0, 0, 0.3974], ["As", "2d", 0.5, 0, 0.5], ["P", "4j", 0.5, 0, 0.1003], ["P", "4j", 0.5, 0, 0.2991]]}}, "values": {"formation_energy_eV_per_atom": -1.82, "energy_above_hull_meV_per_atom": 2, "cohesive_energy_eV_per_atom": 5.66, "band_gap_eV": 0.0, "states_at_fermi_level_per_eV_per_atom": 0.018, "unenhanced_sommerfeld_coefficient_mJ_per_K2_per_mol_of_atoms": 0.04, "density_g_per_cm3": 5.29, "volume_Å3_per_atom": 28.03, "magnetic_order": "none", "dimensions_of_bonding": 3, "is_polar": false, "nearest_neighbours_Å": {"La–P": 3.02, "La–As": 3.04}, "neighbours": {"La1": "2 As at 3.04 Å and 4 P at 3.04 Å [LaAs₂P₄ octahedron]", "La2": "6 P (4 at 3.03 and 2 at 3.04 Å) [LaP₆ octahedron]", "La3": "4 P (2 at 3.02 and 2 at 3.04 Å) and 2 As at 3.07 Å [LaP₄As₂ octahedron]", "As": "6 La (2 at 3.04 and 4 at 3.07 Å)", "P1": "6 La (2 at 3.03 and 4 at 3.04 Å)", "P2": "6 La (2 at 3.02, 2 at 3.03 and 2 at 3.04 Å)"}, "lowest_mixture_of_other_formulas": [{"formula": "LaP", "space_group": "Fm-3m", "share_of_atoms": 0.8, "formation_energy_eV_per_atom": -1.819, "structure_is_from": "the Materials Project"}, {"formula": "LaAs", "space_group": "Fm-3m", "share_of_atoms": 0.2, "formation_energy_eV_per_atom": -1.834, "structure_is_from": "the Materials Project"}], "energy_above_that_mixture_meV_per_atom": 2}, "notes_on_the_results": {"notes": ["The states at the Fermi level are averaged over about 0.1 eV. The mesh of k-points doesn't resolve so few, so they and the Sommerfeld coefficient are only rough.", "Through their 2 As and 4 P, La1 and La3 each share edges with 12 La, and corners with 6 La (La–P/As–La 178 to 180°). Through its 6 P, La2 shares edges with 12 La, and corners with 6 La (La–P–La 179 to 180°).", "The relaxed crystal is itself among the listed phases, one from Alexandria.", "No lower state came from starting with parallel spins.", "Any gap is under 0.05 eV, as the valence and conduction bands touch or nearly do. They are at most 0.04 eV apart.", "Its bands, in r²SCAN+rVV10, touch or overlap only slightly, and that functional can close a real gap."], "on_the_method": {"known_error": "On compounds with a large volume per atom in our tests, it missed measured formation enthalpies by 0.06 eV per atom and volumes by 1.7% on average. Its competing phases and elements may have used any of our builds. Put on one zero, their energies agreed within 0.13 meV per atom in nine of ten, but about one magnetic run in fifty ended in another state."}}, "run_times": {"relaxation_and_ground_state": ["The learned potential PET-MAD, first guess at the structure, which DFT may not use (10 atoms): 10 s on 4 vCPUs (Intel Xeon).", "r²SCAN+rVV10 single point, 2 runs (10 atoms): 11 s (120 k-points, light settings) and 13 s (36 k-points, spin-polarised) on 4 vCPUs (AMD EPYC).", "r²SCAN+rVV10 single point, 3 runs (10 atoms): from 8 s to 8 s (both of those: 120 k-points, spin-polarised, light settings) on 16 vCPUs (AMD EPYC), summing to 24 s.", "r²SCAN+rVV10 relaxation (10 atoms, 200 k-points, 5 steps): 11 s on 16 vCPUs (AMD EPYC).", "r²SCAN+rVV10 single point with band energies, 3 runs (10 atoms, 160 k-points): from 8 s (bands at 31 k-points) to 21 s (bands at 535 k-points) on 16 vCPUs (AMD EPYC), summing to 45 s.", "Together these used 24 vCPU-minutes."]}}